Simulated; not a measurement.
{"formula": "NaP4N7", "space_group": "C2/c", "property": "lattice thermal conductivity", "of": {"temperature_K": 300}, "method": {"name": "the phonons' Boltzmann equation with three-phonon, four-phonon and isotope scattering, and wave-like tunnelling between branches, on forces from r²SCAN", "program": "The DFT code, phono3py 4.13 and FourPhonon 1.3, with our own scripts for the force constants", "known_error": "In our test of r²SCAN near 300 K on 44 crystals that are bonded in three dimensions, it lay typically 13% above single crystals' measured values and 50% above polycrystals', and one in ten was off by a factor of 2."}, "notes": ["The conductivity is a mean over directions, for the perfect lattice as it is at 0 K, whether or not that survives to this temperature.", "The force constants were fitted to the forces in 70 randomly displaced supercells, with Born charges found by perturbation theory with r²SCAN.", "The strongest bonds set the cubic forces' share, which says little of a loosely held atom.", "The carriers' medians are weighted by the heat that each mode carries, and that of the free path needn't be the product of the other two. These medians follow whichever modes still carry the heat, so more scattering can raise them.", "The carriers' speed along a direction is only its part that way, and the figures that name no direction are of the mean.", "Branches are counted from the lowest at each wavevector.", "The phonons' mesh has 270 wavevectors, and a listed mode's share of the heat is that of all its equivalent wavevectors together. The modes nearest Γ also stand for the longer waves that the mesh misses, so their shares, and those of the lowest frequencies, depend on the mesh.", "Tunnelling between branches is in the conductivity, and is left out of the shares of the heat and of the medians.", "The crystal is taken as perfectly ordered, and any mixing of its elements on one kind of site, as in a solid solution, would usually lower the conductivity, and greatly if their masses differ widely.", "An element's sites are numbered in the order in which the structure lists them.", "Wavevectors q are in the reciprocal axes of the conventional cell.", "The remaining notes are on the crystal's structure and ground state.", "The gap in r²SCAN is typically 20 to 30% too narrow, by our tests."], "structure": {"cell": {"a": 12.333, "b": 8.525, "c": 5.146, "beta": 102.67}, "sites": [["Na", "4e", 0, 0.2069, 0.25], ["P", "8f", 0.1225, 0.4188, 0.7864], ["P", "8f", 0.1724, 0.0771, 0.8015], ["N", "4e", 0, 0.521, 0.25], ["N", "8f", 0.1303, 0.0488, 0.07], ["N", "8f", 0.1425, 0.2491, 0.6881], ["N", "8f", 0.1845, 0.4515, 0.1081]], "relaxed_in": "r²SCAN", "starting_structure": "a calculated one from the Materials Project"}, "values": {"conductivity_W_per_m_K": 20, "conductivity_by_axis_W_per_m_K": {"a": 13, "b": 18, "c": 30}, "principal_conductivities_W_per_m_K": [11, 18, 30], "isotopically_pure_conductivity_W_per_m_K": 20, "conductivity_in_100_nm_grains_W_per_m_K": 10, "conductivity_by_axis_within_one_100_nm_grain_W_per_m_K": {"a": 6.5, "b": 8.8, "c": 16}, "frequency_below_which_heat_is_carried_in_100_nm_grains_cm-1": {"50%": 141, "90%": 418}, "percent_of_heat_by_the_lowest_three_branches_in_100_nm_grains": 51, "lattice_thermal_diffusivity_mm2_per_s": 9.2, "isochoric_heat_capacity_MJ_per_m3_K": 2.13, "heat_carriers": {"median_free_path_nm": 90, "median_speed_km_per_s": 4.6, "median_lifetime_ps": 17, "percent_of_heat_capacity_that_carries_half_the_heat": 0.83}, "heat_carriers_along_the_best_direction": {"median_speed_km_per_s": 4.3, "median_lifetime_ps": 16, "percent_of_heat_capacity_that_carries_half_the_heat": 0.7}, "heat_carriers_along_the_worst_direction": {"median_speed_km_per_s": 2.9, "median_lifetime_ps": 20, "percent_of_heat_capacity_that_carries_half_the_heat": 0.38}, "frequency_below_which_heat_is_carried_cm-1": {"50%": 95, "90%": 307}, "percent_of_heat_by_frequency_cm-1": {"0 to 50": 20, "50 to 100": 37, "100 to 150": 17, "150 to 200": 3, "200 to 250": 8, "250 to 300": 5, "300 to 350": 2, "350 to 400": 2, "400 to 450": 2, "over 450": 4}, "percent_of_heat_by_branch": {"1": 25, "2": 35, "3": 13, "4": 1, "5": 0, "6": 0, "7 to 72": 26}, "modes_that_carry_the_most_heat": [{"branch": 2, "at": "q = (0, 0, 1/9)", "equivalent_wavevectors": 2, "frequency_cm-1": 42, "speed_km_per_s": 5.7, "lifetime_ps": 220, "percent_of_heat": 7.0}, {"branch": 2, "at": "q = (0, 1/5, 0)", "equivalent_wavevectors": 2, "frequency_cm-1": 44, "speed_km_per_s": 5.2, "lifetime_ps": 180, "percent_of_heat": 5.0}, {"branch": 1, "at": "q = (1/3, 0, −1/9)", "equivalent_wavevectors": 2, "frequency_cm-1": 57, "speed_km_per_s": 5.4, "lifetime_ps": 91, "percent_of_heat": 3.1}, {"branch": 1, "at": "q = (0, 1/5, 0)", "equivalent_wavevectors": 2, "frequency_cm-1": 35, "speed_km_per_s": 4.6, "lifetime_ps": 130, "percent_of_heat": 3.0}, {"branch": 2, "at": "q = (1/3, 0, 0)", "equivalent_wavevectors": 2, "frequency_cm-1": 44, "speed_km_per_s": 4.5, "lifetime_ps": 110, "percent_of_heat": 2.9}, {"branch": 3, "at": "q = (0, 1/5, 1/9)", "equivalent_wavevectors": 4, "frequency_cm-1": 98, "speed_km_per_s": 8.9, "lifetime_ps": 16, "percent_of_heat": 2.2}, {"branch": 1, "at": "q = (1/3, 1/5, −1/9)", "equivalent_wavevectors": 4, "frequency_cm-1": 65, "speed_km_per_s": 4.5, "lifetime_ps": 48, "percent_of_heat": 1.9}, {"branch": 3, "at": "q = (0, 0, 1/9)", "equivalent_wavevectors": 2, "frequency_cm-1": 72, "speed_km_per_s": 9.6, "lifetime_ps": 21, "percent_of_heat": 1.8}], "heat_capacity_weighted_anharmonic_linewidth_percent_of_frequency": 0.84, "cubic_forces_at_classical_thermal_displacements_percent_of_harmonic": 11, "four_phonon_percent_of_heat_carrying_phonons_scattering": 9, "tunnelling_percent_of_conductivity": 3}, "ground_state": {"method": "r²SCAN", "program": "dft", "energy_above_hull_meV_per_atom": 0, "magnetic_order": "none"}, "notes_on_the_results": {"notes": ["The direction of the lowest principal value lies 3° from the normal to b and c.", "The conductivity would be 10% higher without four-phonon scattering, and 1% lower in the relaxation-time approximation.", "Our own correction for the longest sound waves, which phono3py's mesh samples poorly, gives 16% of the conductivity.", "The grains' walls are taken to scatter every phonon. The conductivity in grains includes 0.56 W/(m K) of tunnelling, which was calculated again with the walls' scattering added to the modes' widths. The values by axis within one grain include tunnelling.", "By the fitted force constants, the lowest optical mode at Γ is 139 cm⁻¹, with 53% of its kinetic energy on Na, 24% on N (16% on N2) and 23% on P (21% on P2); and the lowest mode of the waves that double the cell, at q = (1/2, 1/2, 0), is 86 cm⁻¹, with 49% of its kinetic energy on N (15% on N3 and 12% on N1) and 47% on P (26% on P1 and 21% on P2). A mode can be low because its atoms are heavy, so these shares needn't show which atom is held most loosely.", "A separate calculation of its harmonic spectrum, by frozen waves, found no imaginary mode at its own wavevectors."]}, "run_times": {"this_property": ["Drawing of randomly displaced supercells: 2 s on 4 vCPUs (AMD EPYC).", "r²SCAN single point, 72 runs: from 6 s (72 atoms, 6 k-points) to 22 s (120 atoms, 2×2×2 k-mesh) on 16 vCPUs (AMD EPYC), summing to 13 min.", "r²SCAN single point, 2 runs (72 atoms, 3 k-points): 10 s each on 4 vCPUs (AMD EPYC).", "r²SCAN DFPT permittivity and Born charges with their ground state (24 atoms, 36 k-points, further k-points of its own for the field's response): 15 s on 16 vCPUs (AMD EPYC).", "phono3py and FourPhonon, phonon Boltzmann transport with three-phonon scattering and randomly sampled four-phonon processes, after a fit of force constants to given forces (24 atoms, 270 three-phonon q-points): 8.6 min on 16 vCPUs (AMD EPYC).", "Together these used 5.9 vCPU-hours."]}}